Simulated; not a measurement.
{"formula": "Sr3Al4O9", "space_group": "P-1", "property": "Seebeck coefficient against doping and temperature", "of": {"carriers": "electrons"}, "method": {"name": "Boltzmann equation at a constant relaxation time, on r²SCAN's bands with spin–orbit coupling", "program": "The DFT code and BoltzTraP2 26.3.1", "known_error": "In our only tests with gaps over 1 eV in r²SCAN, on three oxides and TiCoSb, whose gaps reach 2.2 eV, it fell short of all 14 measured coefficients, typically by a third. Our checks add no k-points between the lines that a note describes, so a value can occasionally be off by several times what they show, above all where many bands cross near an edge, as in a supercell."}, "notes": ["Each mass is that of one parabolic band with as many electrons and the same conductivity or Seebeck coefficient.", "The values without an axis are for grains of all orientations side by side. In so low a symmetry the axes are the conductivity's principal ones, which are found anew at each doping and temperature.", "While one sign of carrier conducts, the coefficient depends on how the relaxation time changes with energy, and not on its length. The second set of values has scattering in proportion to the density of states, which in doped crystals missed measurements by more, nearly always falling short, and sometimes had the wrong sign.", "The highest power factor is sought among the dopings of 10¹⁷ to 10²¹ per cm³ that give the coefficient the carriers' own sign, and leave the Fermi level within 0.5 eV of the gap.", "Doping only moves the Fermi level in the static crystal's bands, which is crude at 10²¹ per cm³. Phonon drag and polarons are left out, and whether the crystal can be so doped or so heated isn't calculated.", "The remaining notes are on the crystal's structure and ground state.", "The gap in r²SCAN is typically 20 to 30% too narrow, by our tests."], "caution": "Some of these results are doubtful; see the notes after them.", "structure": {"cell": {"a": 6.631, "b": 7.902, "c": 9.542, "alpha": 84.87, "beta": 73.1, "gamma": 73.84}, "sites": [["Sr", "2i", 0.0526, 0.0564, 0.1901], ["Sr", "2i", 0.1812, 0.5686, 0.1693], ["Sr", "2i", 0.3081, 0.2129, 0.4568], ["Al", "2i", 0.2556, 0.7386, 0.4395], ["Al", "2i", 0.3306, 0.5546, 0.7354], ["Al", "2i", 0.3986, 0.1757, 0.8008], ["Al", "2i", 0.4335, 0.8121, 0.9189], ["O", "2i", 0.0265, 0.8097, 0.3748], ["O", "2i", 0.2056, 0.7211, 0.6301], ["O", "2i", 0.2137, 0.3771, 0.7786], ["O", "2i", 0.2586, 0.0194, 0.8881], ["O", "2i", 0.297, 0.6557, 0.901], ["O", "2i", 0.3024, 0.2384, 0.1959], ["O", "2i", 0.3904, 0.5237, 0.3621], ["O", "2i", 0.4152, 0.8036, 0.1064], ["O", "2i", 0.4347, 0.8818, 0.3816]], "relaxed_in": "r²SCAN", "starting_structure": "a guess, made by putting other elements into another crystal's structure, and relaxing or resizing it with learned potentials"}, "values": {"net_doping_per_cm3": [1e+18, 1e+19, 1e+20, 1e+21], "seebeck_coefficient_microvolt_per_K": {"300 K": [-388, -199, -61, null], "600 K": [-478, -283, -113, null], "900 K": [-531, -335, -153, null]}, "seebeck_coefficient_with_scattering_by_density_of_states_microvolt_per_K": {"300 K": [-343, -158, -38, null], "600 K": [-430, -237, -76, null], "900 K": [-481, -285, -109, null]}, "seebeck_coefficient_by_axis_microvolt_per_K": {"best conducting": {"300 K": [-388, -199, -61, null], "600 K": [-478, -283, -113, null], "900 K": [-532, -335, -154, null]}, "second": {"300 K": [-388, -198, -61, null], "600 K": [-478, -283, -113, null], "900 K": [-531, -334, -152, null]}, "third": {"300 K": [-388, -198, -61, null], "600 K": [-478, -283, -113, null], "900 K": [-531, -334, -153, null]}}, "conductivity_over_relaxation_time_1e18_per_ohm_m_s": {"300 K": [0.063, 0.62, 5.9, null], "600 K": [0.061, 0.61, 5.8, null], "900 K": [0.059, 0.59, 5.6, null]}, "conductivity_over_relaxation_time_by_axis_1e18_per_ohm_m_s": {"best conducting": {"300 K": [0.065, 0.65, 6.2, null], "600 K": [0.063, 0.63, 6.1, null], "900 K": [0.061, 0.61, 5.9, null]}, "second": {"300 K": [0.063, 0.62, 5.9, null], "600 K": [0.061, 0.61, 5.8, null], "900 K": [0.059, 0.58, 5.6, null]}, "third": {"300 K": [0.06, 0.6, 5.7, null], "600 K": [0.058, 0.58, 5.6, null], "900 K": [0.056, 0.56, 5.4, null]}}, "fermi_level_above_the_conduction_band_bottom_eV": {"300 K": [-0.05, 0.02, 0.17, null], "600 K": [-0.16, -0.03, 0.16, null], "900 K": [-0.29, -0.1, 0.13, null]}, "conductivity_mass_in_electron_masses": {"300 K": [0.45, 0.45, 0.48, null], "600 K": [0.46, 0.47, 0.49, null], "900 K": [0.48, 0.48, 0.5, null]}, "seebeck_mass_in_electron_masses": {"300 K": [0.44, 0.44, 0.45, null], "600 K": [0.44, 0.44, 0.45, null], "900 K": [0.45, 0.45, 0.45, null]}, "highest_power_factor_over_relaxation_time_1e10_W_per_m_K2_s": {"300 K": 2.7, "600 K": 7.5, "900 K": 13}, "doping_at_that_power_factor_per_cm3": {"300 K": 3e+19, "600 K": 7e+19, "900 K": 1e+20}, "seebeck_coefficient_at_that_power_factor_microvolt_per_K": {"300 K": -130, "600 K": -137, "900 K": -140}, "gap_of_these_bands_eV": 4.53}, "ground_state": {"method": "r²SCAN", "program": "dft", "energy_above_hull_meV_per_atom": 0, "magnetic_order": "none"}, "notes_on_the_results": {"notes": ["The bands have a gap of 4.53 eV, against a gap of 4.53 eV without spin–orbit coupling.", "Within 0.3 eV of their bottom, the conduction bands have minima at Γ (one valley).", "The sums count the calculated bands' states within 1.2 eV of the band edges, with BoltzTraP2's limit on the Fermi function's argument (fd._FD_XMAX) set to 60. For the second set, our script finds the mean squared velocity at each energy in bins of 0.005 meV, on up to eight randomly shifted k-meshes.", "BoltzTraP2 interpolated the bands from 964 k-points that symmetry leaves distinct, and misses further points near the edges by about 1 meV. The crystal's lattice planes lie up to 9.1 Å apart, so each k-point near a band edge was put on a line of 16 across the zone, at right angles to those planes. As a check, the sums were repeated with lines of half as many, and with a Fourier series that is smoother from one line to the next, each time with other random shifts. That changes the given tables of Seebeck coefficients and conductivities by 1% or less, with a coefficient's size taken as at least 86 μV/K and at most 500.", "A null Seebeck coefficient at one doping is where the Fermi level would lie over 0.5 eV beyond the gap, which wasn't calculated."]}, "run_times": {"this_property": ["r²SCAN+SOC single point with band energies, 3 runs (32 atoms, 24 k-points): from 28 s (bands at 20 k-points) to 1.7 min (bands at 102 k-points) on 16 vCPUs (AMD EPYC), summing to 3.0 min.", "r²SCAN+SOC single point with band energies, 4 runs (32 atoms, 24 k-points): from 2.9 min to 3.3 min (both of those: bands at 209 k-points) on 16 vCPUs (Intel Xeon), summing to 12 min.", "BoltzTraP2, band interpolation and Boltzmann transport, 3 runs (32 atoms, 23 bands): from 57 s to 58 s (both of those: 964 irreducible k-points) on 4 vCPUs (AMD EPYC), summing to 2.9 min.", "BoltzTraP2, band interpolation and search for valleys (32 atoms, 23 bands, 132 irreducible k-points): 3 s on 4 vCPUs (AMD EPYC).", "Together these used 4.3 vCPU-hours."]}}